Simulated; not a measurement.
{"step": "Ir(CH2CHCH2)(CO)3* → Ir(CH2CHCH2)(CO)2* + CO*", "covered_by": "CH2CHCH2*, 4 in the cell, or 2.2 a nm²", "face": "Ir(211)", "about": "Part of a network of reactions for the thermal atomic layer deposition of Ir on itself. The slab was cut from the crystal at rev-vdW-DF2's lattice (a = 3.859 Å), and is 8.5 Å thick, with its lowest 50% of atoms held. It has (111) terraces three atoms wide, between (100) steps. In rev-vdW-DF2's tests of this slab with Cl, CO and an adatom, a finer k-mesh than the energies' moved an energy of adsorption by up to 0.008 eV (0.4%), a wider cell (where the site was the same) by 0.009 eV (0.5%), and more held layers by 0.02 eV (1.2%), where the percentages are of those energies' mean size.", "method": "Plane-wave PAW DFT in our DFT code. rev-vdW-DF2 made the structures and vibrations, from starts that learned potentials proposed, and r²SCAN+rVV10, optB88-vdW and RPBE are single points on those structures. optB88-vdW is close kin to rev-vdW-DF2, so their agreement shows little. RPBE has no dispersion, so it binds large fragments too weakly, to the slab and to each other. A star marks what is adsorbed. Energies are electronic, with no zero-point energy unless they say so. PET-MAD ran with D3 dispersion. The slab is Ir120, with its lowest 60 atoms held, in a cell of 1.82 nm² by 27.5 Å, with a dipole correction. Its k-mesh is 2×2 shifted for structures and 2×2 shifted for energies, which are extrapolated from a Gaussian smearing of 0.2 eV. Each energy had a search for lower electronic states. rev-vdW-DF2's also tested for a magnet, and the other methods have spin only where it found one. In a bond or a structure the slab's atoms are marked (s) and the layer's (l), and z is from the slab's highest atom under the layer alone. Atoms count as bonded within 1.22 times the sum of their covalent radii plus 0.1 Å, and hollows of different stacking aren't told apart. Wavenumbers are with the slab held still, so by the reduced mass the stretch of a bond to one of its atoms is too low, by up to about half where that atom is much the lighter. The layer is held still too, so the stretch of a heavy atom's bond to one of its light atoms can be several times too low. The layer's copies are spectators, and whatever the equation names is added to them. Every structure has that same count, which stay whole on the slab but are arranged anew, and its energy is taken against the layer alone, as its own search arranged it, which needn't be the lowest way. What is added can squeeze the spectators into the rest of a small cell, which can cost more than on a wide face at this coverage. Only a metal atom that is added, bare or in a complex, may bond to spectators, and not if one of its ligands is their like. Any other bond to one counts as another species, and so as another step. Whether such a layer would form, or last at a process's temperature, isn't tested here. Each reactant and product is at its lowest found, in a cell of its own with the whole layer. But Ir(CH2CHCH2)(CO)3* was sought by landing the free molecule, so a lower form may lie behind a barrier. A path may pass through such a form, and the values still count from the given one.", "the_layer_alone_in_rev-vdW-DF2": {"copies_by_their_bonds": {"C to 1 Ir (×3)": 4}}, "search": "The learned potential PET-MAD began 18 scans and 40 guesses with the bonds half made, tried tops in 96 further arrangements of the spectators, and refined the lowest. DFT tried 3 of its lowest paths, and a lower one may exist. Moves between sites, of the spectators too, are taken to be faster than the step.", "known_errors": ["Against 15 barriers of small molecules on Ru, Rh, Ir and NiAl, derived from measurements (three are those of functionals that match molecular beams, one of them RPBE), the mean absolute error was 0.41 eV (46% of the mean size) in rev-vdW-DF2, 0.50 (55%) in r²SCAN+rVV10, 0.35 (39%) in optB88-vdW and 0.16 (18%) in RPBE. On average rev-vdW-DF2 put the 7 from the gas 0.56 eV (77%) too low, the 5 splittings on the surface 0.29 eV (31%) too low and the 3 recombinations 0.28 eV (22%) too high. In rev-vdW-DF2, 29 differences between them of over 0.2 eV (0.87 on average) were 58% off, and 86% had the right sign. So rev-vdW-DF2 missed our pass mark (0.2 eV and 25%, with differences under 50% off and 85% right in sign). RPBE met it. Trends between faces are barely tested. No measured case had a halogen, a precursor or a large ligand, or was on Mo or a silicide.", "In all 26 whole reactions that were checked against tabulated enthalpies (of metal halides, carbonyls and RuO₄), all four methods put the way from the gaseous precursor to the film too far uphill, by a mean 1.6 to 1.9 eV a molecule (47% to 57% of the mean size). Their spread doesn't show this error, and how it's shared among the steps is unknown.", "That check is of clean faces. Among spectators only two values were checked, water's binding among O on Ru and CO's barrier to burning among O on Rh (with 0.44 of a layer, against the measured 0.5), and the mean absolute error was 0.18 eV (20% of the mean size) in rev-vdW-DF2, 0.33 (37%) in r²SCAN+rVV10, 0.18 (21%) in optB88-vdW and 0.27 (30%) in RPBE. These are too few for a pass.", "A lower arrangement may exist. A fragment that is no step's reactant has seldom had such a start.", "Of 161 random states and tops on covered faces, a search twice as long from another seed found one lower by over 0.1 eV for 29 (18%), by 1.12 eV at most, and only a higher one for 25. It found one for 1 of the 2 that had none.", "In 14 random cases with no spin in the narrower cells, VASP's r²SCAN+rVV10 gave the saddles' heights over their two ends within 0.008 eV of this program's on average (1.0% of their mean size), and 0.04 eV at worst."], "outcome": "The top is a saddle that was converged on DFT's forces, with a negative curvature along its mode. DFT relaxations from its two sides gave the structures before and after it. Those could stop at 0.05 eV/Å, so either may be a shelf and no true minimum.", "top_above_the_reactants_eV": {"covered": {"rev-vdW-DF2": 0.24, "r²SCAN+rVV10": 0.16, "optB88-vdW": 0.33, "RPBE": 0.73, "range": "0.57 eV, 156% of their mean size (0.17 eV without RPBE)"}}, "top_above_the_free_molecule_eV": {"covered": {"rev-vdW-DF2": -3.17, "r²SCAN+rVV10": -3.79, "optB88-vdW": -3.06, "RPBE": 0.01, "range": "3.80 eV, 152% of their mean size (0.73 eV without RPBE)", "signs": "too near zero to tell"}}, "entrance": "PET-MAD pressed the molecule through the layer onto the slab and lifted it off in several ways, and DFT relaxed only the highest point of the lowest one or two, with the height of its centre held and springs that keep its bonds from stretching far, which can raise it. A point whose layer then moved by over 0.8 Å is passed over, so the easiest way in may be lower. It lay 4.9 Å from the slab, and at -0.26 eV against the free molecule in rev-vdW-DF2. So no clear barrier over the gas was seen, but the potential may hide one further in. The layer moved by up to 0.5 Å in that relaxation, so a point further in may lie higher.", "rates": {"about": "By transition-state theory, at kT/h over the highest in free energy of the top and the two sides, with no tunnelling, diffusion or count of equivalent paths. Where two fragments meet, a constant is per site, and is to be multiplied by both coverages. The adsorbate's atoms vibrate harmonically on a rigid slab, with imaginary modes and those under 50 cm⁻¹ raised to that, which understates the entropy of what is loosely bound. They leave out the layer's own vibrations and the entropy of its arrangements. The products apart have no energy here, so no rise to them is counted.", "°C": [200, 300, 400], "forward": {"rev-vdW-DF2_zero_point_change_to_the_top_eV": -0.05, "rev-vdW-DF2_prefactor_over_the_top_at_300_°C_per_s": "2.4e+11", "log10_rate_constant_per_s": {"rev-vdW-DF2": [9.4, 9.7, 10.0], "r²SCAN+rVV10": [10.2, 10.4, 10.6], "optB88-vdW": [8.4, 8.9, 9.3], "RPBE": [4.2, 5.4, 6.3], "range": [6.0, 5.0, 4.3], "range_without_RPBE": [1.8, 1.5, 1.3]}}, "from_the_gas": {"about": "Of an ideal gas that is trapped at every collision, and then either leaves or takes this step, on 15 sites a nm². It assumes a free way to where the path begins, which may be a ready hole in the layer, so the real chance may be orders of magnitude lower.", "collisions_per_site_and_s_at_10_Pa": [4500.0, 4100.0, 3800.0], "log10_chance_per_collision_if_the_way_in_is_free": {"rev-vdW-DF2": [0.0, 0.0, 0.0], "r²SCAN+rVV10": [0.0, 0.0, 0.0], "optB88-vdW": [0.0, 0.0, 0.0], "RPBE": [-8.1, -8.1, -8.1], "range": [8.1, 8.1, 8.1], "range_without_RPBE": [0.0, 0.0, 0.0]}}}, "in_rev-vdW-DF2": {"apart": {"Ir(CH2CHCH2)(CO)3*": "Ir to 3 Ir; C to 1 Ir (×4)"}, "along_the_path": {"before": {"eV_against_the_top_on_the_structures_mesh": -0.05, "parting_Ir1–C12_Å": 2.1, "bonded": "Ir to 4 Ir; C to 1 Ir (×4); C to 2 Ir; H to 1 Ir"}, "top": {"eV_against_the_top_on_the_structures_mesh": 0.0, "parting_Ir1–C12_Å": 2.4, "bonded": "Ir to 4 Ir; C to 1 Ir (×3); C to 2 Ir (×2); H to 1 Ir"}, "after": {"eV_against_the_top_on_the_structures_mesh": -0.56, "parting_Ir1–C12_Å": 3.71, "bonded": "Ir to 4 Ir; C to 1 Ir (×4); C to 2 Ir; H to 1 Ir"}}, "at_the_top": {"bonds_to_the_slab_Å": {"Ir1–Ir(s)": [2.57, 2.78, 2.81, 2.84], "C2–Ir(s)": [2.13], "C5–Ir(s)": [2.19, 2.29], "H6–Ir(s)": [1.86], "C10–Ir(s)": [1.98], "C12–Ir(s)": [2.01, 2.25], "C14–Ir(s)": [1.97]}, "own_bonds_Å": {"C2–C5": 1.44, "C5–H6": 1.18, "Ir1–C7": 2.13, "C5–C7": 1.48, "Ir1–C10": 2.05, "C10–O11": 1.19, "Ir1–C12": 2.4, "C12–O13": 1.21, "Ir1–C14": 2.1, "C14–O15": 1.19}, "bader_charge_e": -0.82, "bader_charges_e": {"Ir1": 0.38, "C2": -0.09, "C5": -0.17, "C7": -0.11, "C10": 0.8, "O11": -1.09, "C12": 0.66, "O13": -1.09, "C14": 0.8, "O15": -1.11}, "work_function_eV": {"the_layer_alone": 4.33, "with_it": 4.62}, "wavenumbers_cm-1": "127i 68 85 106 109 132 145 166 205 224 239 241 249 339 383 390 412 416 425 438 456 464 471 487 529 711 811 895 908 976 1008 1068 1137 1263 1292 1383 1424 1631 1756 1772 2116 2923 3001 3045 3091", "to_the_nearest_spectators_Å": ["H6–H(l) 2.47", "O15–H(l) 2.51", "C2–H(l) 2.53"], "structure_Å": "Ir1 0.00 0.00 0.97; C2 -3.53 -0.16 2.13; H3 -4.61 0.00 2.07; H4 -3.21 -0.87 2.89; C5 -2.67 0.95 1.84; H6 -3.26 1.98 1.80; C7 -1.27 1.04 2.33; H8 -1.10 0.45 3.24; H9 -0.93 2.07 2.45; C10 1.52 -1.35 1.25; O11 1.77 -1.93 2.25; C12 -1.35 -1.92 1.45; O13 -1.29 -2.19 2.63; C14 1.29 1.60 1.40; O15 1.59 2.05 2.46; Ir(s) -0.30 -0.07 -1.58; Ir(s) 1.61 1.73 -0.54; Ir(s) 2.12 -1.04 -0.61; Ir(s) -2.62 -0.53 0.23; Ir(s) -3.11 2.17 -0.04; Ir(s) -1.91 -3.15 -0.04; H(l) -3.11 4.32 2.56; H(l) 3.54 3.63 2.54; H(l) -4.24 -2.59 1.97"}}, "notes": ["On the clean face's lowest proposed path DFT found no saddle, as it only falls towards the products, so there is no top to compare."], "doubts": ["Some of these results are doubtful; see the notes after them."], "notes_on_the_results": {"doubts": ["On PET-MAD 13 of 56 starts of Ir(CH2CHCH2)(CO)3* broke up, so it may split where it reaches the slab, as most of those starts put it in a ready hole in the layer. Its state is only the lowest that stayed whole.", "In rev-vdW-DF2 2 of 6 starts of Ir(CH2CHCH2)(CO)3* on the clean face didn't stay as they were. The lowest of those became Ir(CH2CHCH2)(CO)* + 2 CO*, 1.50 eV below the given state, which may be short-lived.", "On PET-MAD 45 of 112 starts of Ir(CH2CHCH2)(CO)3* on the clean face broke up, so it may split as it lands. Its state is only the lowest that stayed whole."]}, "run_times": ["a search for a fragment's layers with the learned potential PET-MAD (216 atoms): 9,432 s on 16 vCPUs (Intel Xeon).", "anneals by molecular dynamics, and relaxations with a learned potential, and not DFT (152 atoms): 56 s on one shared H100.", "relaxations with a learned potential, and not DFT (152 atoms): 1 s on one shared H100.", "rev-vdW-DF2 relaxation of a slab in our DFT code, 4 runs (152 atoms): 347 to 2,165 s each on 16 vCPUs (AMD EPYC, Intel Xeon).", "rev-vdW-DF2 single point on a slab in our DFT code, with a search for lower electronic states, 3 runs (152 to 167 atoms): 100 to 877 s each on 16 vCPUs (AMD EPYC, Intel Xeon).", "a search for a fragment's poses with the learned potential PET-MAD (135 atoms): 3,996 s on 16 vCPUs (Intel Xeon).", "a search for a step's saddles with the learned potential PET-MAD, 2 runs (135 to 167 atoms): 2,455 to 4,908 s each on 16 vCPUs (AMD EPYC, Intel Xeon).", "a search for a fragment's poses among spectators with the learned potential PET-MAD (167 atoms): 2,442 s on 16 vCPUs (AMD EPYC).", "rev-vdW-DF2 search for a saddle and its ends in our DFT code, with the learned potential PET-MAD choosing the steps (167 atoms): 6,181 s on 16 vCPUs (Intel Xeon).", "r²SCAN+rVV10 single point on a slab in our DFT code, with a search for lower electronic states, 2 runs (152 to 167 atoms): 452 to 1,221 s each on 16 vCPUs (Intel Xeon).", "optB88-vdW single point on a slab in our DFT code, with a search for lower electronic states, 2 runs (152 to 167 atoms): 107 to 150 s each on 16 vCPUs (AMD EPYC, Intel Xeon).", "RPBE single point on a slab in our DFT code, with a search for lower electronic states, 2 runs (152 to 167 atoms): 109 to 112 s each on 16 vCPUs (Intel Xeon).", "rev-vdW-DF2 force constants of an adsorbate by finite differences in our DFT code, 3 runs (167 atoms): 1,746 to 2,118 s each on 16 vCPUs (AMD EPYC, Intel Xeon)."]}